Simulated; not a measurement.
{"formula": "PdS2", "space_group": "Pbca", "property": "core-level binding energy in X-ray photoemission", "of": {"line": "S 2p3/2"}, "method": {"name": "HSE06 without the valence electrons' spin–orbit coupling, with a core electron taken out of one atom in a supercell of 48 atoms, and the valence electrons relaxed (ΔSCF)", "program": "dft", "known_error": "In our tests without moments, this calculation in HSE06 missed 25 measured lines of B to Ti by 0.45 eV on average, mostly on the low side."}, "notes": ["Counted from the valence band's top, an energy tells as much of that top as of the atom's charge, and a spectrum that is counted from the Fermi level would lie higher.", "The energies are the calculation's own, with no measured line to set their scale. In the supercell, the DFT code's search for a lower state of the electrons was off. Satellites, vibrations and surfaces are left out."], "caution": "Some of these results are doubtful; see the notes after them.", "values": {"binding_energy_from_the_valence_band_top_eV": null, "counted_from": "the valence band's top"}, "structure": {"cell": {"a": 5.479, "b": 5.562, "c": 7.511}, "sites": [["Pd", "4a", 0, 0, 0], ["S", "8c", 0.1049, 0.1104, 0.4175]], "relaxed_in": "r²SCAN+rVV10", "starting_structure": "a measured one from the Crystallography Open Database"}, "ground_state": {"method": "r²SCAN+rVV10", "program": "dft", "energy_above_hull_meV_per_atom": 0, "magnetic_order": "none"}, "notes_on_the_results": {"notes": ["The hole leaves the supercell charged, and the permittivity with which that is corrected for couldn't be calculated. So the energies are too low, by up to about 1.5 eV in a supercell of the usual size, and aren't counted as this crystal's values. The range over the sites needs no such correction.", "These are the figures that aren't counted. S 162.35 eV. The same calculation in plain r²SCAN gives 164.76 eV. Part of that difference is the core's own, and alike in all of the element's crystals.", "The remaining notes are on the crystal's structure and ground state.", "Learned potentials relaxed some other structures of this formula and put them higher, and DFT didn't calculate them, so one may still be lower.", "In r²SCAN+rVV10, a gap as narrow as this crystal's is often half the real one, or less."]}, "run_times": {"this_property": ["HSE06 single point (12 atoms, 32 k-points): 19 s on 16 vCPUs (AMD EPYC).", "HSE06 ΔSCF core-level binding energy from a ground state and a spin-polarised core-hole run (48 atoms, 2×2×2 k-mesh): 22 min on 32 vCPUs (Intel Xeon).", "r²SCAN+rVV10 single point (12 atoms, 32 k-points): 9 s on 4 vCPUs (AMD EPYC).", "r²SCAN single point (12 atoms, 32 k-points): 8 s on 4 vCPUs (AMD EPYC).", "r²SCAN ΔSCF core-level binding energy from a ground state and a spin-polarised core-hole run (48 atoms, 2×2×2 k-mesh): 2.0 min on 16 vCPUs (Intel Xeon).", "Together these used 12 vCPU-hours."]}}